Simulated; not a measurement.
{"formula": "AgAuTe", "space_group": "C2/m", "property": "Bader charges", "method": {"name": "r²SCAN+rVV10, with Bader's analysis of the density", "program": "our DFT code", "known_error": "In our tests on over 100 crystals, our DFT code's and VASP's mean charges of an element differed by 0.01 e in the median, and by about 0.3 e at most, in perchlorates, where our DFT code's match a calculation with all the electrons."}, "notes": ["A Bader charge is not an oxidation state: in a salt it's usually smaller, and in an alloy it also counts how the atoms share the space.", "Our own script averages the atoms' charges, and gives any maximum of the density on a bond between two like atoms of a non-metal or metalloid to those atoms.", "Electrons between the atoms, as in an electride, count as an atom's unless the density has a maximum there.", "The values leave out spin–orbit coupling."], "values": {"mean_charges_e": {"Ag": 0.22, "Au": -0.25, "Te": 0.03}, "mean_basin_volumes_Å3": {"Ag": 19.0, "Au": 23.7, "Te": 29.8}}, "structure": {"cell": {"a": 7.625, "b": 6.922, "c": 5.579, "beta": 99.86}, "sites": [["Ag", "4i", 0.0503, 0, 0.2596], ["Au", "4e", 0.25, 0.25, 0], ["Te", "4i", 0.3185, 0, 0.6746]], "relaxed_in": "r²SCAN+rVV10", "starting_structure": "a calculated one from the Alexandria database"}, "ground_state": {"method": "r²SCAN+rVV10", "program": "our DFT code", "energy_above_hull_meV_per_atom": 21, "magnetic_order": "none"}, "notes_on_the_results": {"notes": ["The remaining notes are on the crystal's structure and ground state.", "The crystal's relaxation began in space group P2_1/c with 12 atoms in the primitive cell, and ended within 0.03 Å of the higher symmetry of space group C2/m."]}, "run_times": {"this_property": ["Our DFT code, r²SCAN+rVV10 single point with Bader charges (6 atoms, 648 k-points): 15 s on 16 vCPUs (AMD EPYC)."]}}